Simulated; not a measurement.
{"stack_from_the_bottom_up": "Al(111) | CoSi(001)", "subject": "The electrical resistance and the adhesion of a clean, sharp join of two conductors, as at the floor of a via in a chip's wiring.", "series": ["Sharp joins with Al(111) (what changes is the other conductor, and with it the match of the lattices)", "Sharp joins with CoSi(001) (what changes is the other conductor, and with it the match of the lattices)"], "method": {"structure": "Plane-wave PAW r²SCAN in our DFT code, at 0 K, with a smooth cutoff centred on 510 eV and no spin–orbit coupling. The slab has 175 atoms and 100 Å², with vacuum beyond it and a dipole correction. Its crystals share one plane lattice, at which each bulk was relaxed along the normal. Each lead's outer planes keep that bulk's spacing, and the upper ones move as one block. The rest was relaxed with 10 k-points in the plane and 0.2 eV of Gaussian smearing, with spin. The candidate forms were ranked without spin, and only the lowest few were tried with it.", "search": "The learned potentials PET-MAD-XS and PET-MAD proposed forms, in 540 relaxations and short anneals. Those varied each crystal's translation and twin, and the number of each lead's atoms at its face (by whole formula units), which come from or go to its bulk. 2 of 2 independent searches ended within 0.01 J/m² of PET-MAD's lowest. r²SCAN relaxed 6 forms, and the lowest that kept both leads' crystals whole is given, whose start PET-MAD had put 0.01 J/m² over its own. The faces, their terminations and orientation, and the repeat were chosen, and not searched. The interfaces were kept sharp, so mixing and reaction weren't tried.", "resistance": "Landauer transmission at zero bias between two semi-infinite perfect crystals, from plane-wave PAW DFT in our DFT code, in r²SCAN, PBEsol and LAK (the meta-GGA of Lebeda, Aschebrock and Kümmel), all on one structure. The junction's potential comes from a slab of 345 atoms, with about 15 Å or more of each crystal, k-points that span 57 Å or more, Fermi–Dirac occupations at 300 K and no search for lower electronic states. Each crystal's potential comes from a bulk run of its own. The plane waves fade out smoothly around 510 eV in r²SCAN, 390 eV in PBEsol and 570 eV in LAK. The conductance per area, G, is averaged over the electrons' energies at 300 K, with the atoms at rest, and is summed over 52 inequivalent k-points in r²SCAN, on a fixed mesh of 10×10. With G₁ and G₂ the perfect crystals' ballistic conductances, the specific resistance is 1/G − (1/G₁ + 1/G₂)/2, a formula that takes the arriving electrons' directions to be randomised. 1 fΩ m² is 10⁻¹⁵ Ω m².", "adhesion": "The work of adhesion parts two materials. A bare lead is left with a perfect, pure face, for which any atoms come from or go to its bulk. Each half keeps the stack's plane lattice, and was shaken and relaxed by r²SCAN, with no search for reconstructions. The energies are single points with 18 k-points and 0.15 eV of smearing, extrapolated to none, each with a search for lower electronic states, which tries other magnetic orders in r²SCAN only. PBEsol and RPBE use r²SCAN's structures, scaled evenly to their own mean volume of the two leads."}, "checks_and_errors": {"resistance": "This method missed its lab check. On sharp joins of 27 pairs of elemental metals, the main method differed from the resistances measured in cold, mostly sputtered multilayers by a factor of 1.8 on average, with 16 too high, and several off by over threefold. A magnet counted by a quarter of the sum of its two spins' resistances. Without the 4 pairs that mix most in those samples the mean factor was 1.6. Where two pairs' measurements differ by over 75%, it ordered them rightly 83% of the time. Through a layer of h-BN it was many orders of magnitude under the one measurement, whose transferred sheet may not have been in clean contact. We found no usable measurement for a conducting liner, a residue or a compound's join. As a second code, SIESTA with TBtrans repeated 88 of our smaller junctions in PBEsol, on the same structures and by the same formula. Of those, 53 had a liner or residue, and 81 were drawn at random. It gave no result on 2 more. It hadn't finished 2 more. Our DFT code's whole resistance differed from SIESTA's by a median 1.9%, and by at most 17%.", "adhesion": "Works of adhesion missed our lab check, on 12 similar pairs, nearly all with Cu. Clean cells at 0 K differed from the measurements, most of which were made hot, by 99% of their size on average (10 too high).", "our_tests_of_these_stacks": "In 12 stacks, longer leads with refined k-points moved the resistance by under 4%, but by 9% through graphene. In eight, denser k-points moved the work by under 1%. Relaxing 4 Å more of each lead moved the work by up to 3%, and the resistance by up to 4% in six joins and by 5, 9 and 21% through three crystalline films. In 12 joins drawn at random, a search of twice the effort from another seed found a form over 0.01 J/m² lower once, by 0.02 J/m². Another orientation can change both values far more. ", "limits": "A real join is often rough, mixed or contaminated. A small repeat has no widely spaced misfit dislocations, and fixes the crystals' orientation and strain."}, "layers_in_r²SCAN": {"lower Al": {"crystal": "fcc", "surface_cells": 15, "principal_strains_in_the_plane_percent": [-0.9, -2.8], "strain_along_the_normal_percent": 1.5}, "upper CoSi": {"crystal": "B20", "surface_cells": 5, "principal_strains_in_the_plane_percent": [3.0, 1.0], "strain_along_the_normal_percent": -1.4, "least_angle_between_its_closest_rows_and_those_of_the_crystal_below_deg": 3}, "atoms_added_to_the_lower_and_the_upper_lead's_perfect_face": [0, 0]}, "resistance": {"by_method": {"r²SCAN": {"specific_resistance_fOhm_m2": 19.4, "conductance_per_fOhm_m2": 0.03777, "perfect_crystal's_ballistic_conductance_per_fOhm_m2": {"lower Al": 1.43, "upper CoSi": 0.0743}, "percent_of_channels_reflected": {"lower Al": 97.4, "upper CoSi": 49.2}, "percent_that_must_reflect_for_want_of_a_channel_at_the_same_wavevector_of_this_cell": {"lower Al": 95.0, "upper CoSi": 0.0}, "change_in_the_resistance_on_every_other_k_point_percent": 0.8}, "PBEsol": {"specific_resistance_fOhm_m2": 16.8, "conductance_per_fOhm_m2": 0.0432, "perfect_crystal's_ballistic_conductance_per_fOhm_m2": {"lower Al": 1.52, "upper CoSi": 0.0837}, "percent_of_channels_reflected": {"lower Al": 97.2, "upper CoSi": 48.4}, "percent_that_must_reflect_for_want_of_a_channel_at_the_same_wavevector_of_this_cell": {"lower Al": 95.0, "upper CoSi": 1.0}, "change_in_the_resistance_on_every_other_k_point_percent": 2.9}, "LAK": {"specific_resistance_fOhm_m2": 22.0, "conductance_per_fOhm_m2": 0.03344, "perfect_crystal's_ballistic_conductance_per_fOhm_m2": {"lower Al": 1.41, "upper CoSi": 0.0659}, "percent_of_channels_reflected": {"lower Al": 97.6, "upper CoSi": 49.2}, "percent_that_must_reflect_for_want_of_a_channel_at_the_same_wavevector_of_this_cell": {"lower Al": 95.0, "upper CoSi": 2.0}, "program's_estimate_of_the_k_sum's_error_in_the_conductance_percent": 0.8}}, "range_across_methods_as_percent_of_their_mean": 26.4, "what_it_adds_to_a_via_of_10_by_10_nm_in_r²SCAN_ohm": 194, "specific_resistance_if_the_join_scattered_every_electron_at_random_from_r²SCAN's_leads_fOhm_m2": 7.08}, "adhesion": {"lower Al | upper CoSi": {"work_of_adhesion_J_m2": {"r²SCAN": 2.1, "PBEsol": 2.53, "RPBE": 1.89}, "work_functions_of_the_parted_faces_in_r²SCAN_eV": {"lower half": 4.08, "upper half": 4.64}}}, "other_low_forms": [{"r²SCAN_energy_over_the_given_form_J_m2": 0.002, "atoms_added_to_the_lower_and_the_upper_lead's_perfect_face": [-1, 0], "r²SCAN_specific_resistance_fOhm_m2": 18.8, "spin": "Unlike the given form's, its transmission has moments of up to 0.4 μB.", "doubts": ["Some of these results are doubtful; see the notes after them."], "notes_on_the_results": {"doubts": ["In r²SCAN: a crystal has few channels. ", "Its slab has about 15 Å of each crystal, k-points that span 38 Å and Fermi–Dirac occupations at 300 K."]}}], "with_copper_for_comparison": {"Cu(111) | Al(111)": {"specific_resistance_fOhm_m2": {"r²SCAN": 0.381, "PBEsol": 0.328, "LAK": 0.408}, "work_of_adhesion_J_m2": {"r²SCAN": 2.55, "PBEsol": 2.68, "RPBE": 1.96}}, "Cu(111) | CoSi(001)": {"specific_resistance_fOhm_m2": {"r²SCAN": 40.1, "PBEsol": 22.2, "LDA": 21.5}, "work_of_adhesion_J_m2": {"r²SCAN": 2.66, "PBEsol": 3.01, "RPBE": 2.08}, "notes": ["r²SCAN's resistance is with spin, and with moments of up to 0.5 μB at or near the join. Without spin the same structure has 25.4 fΩ m² (37% less). PBEsol and LDA lost those moments, which may be an artefact of r²SCAN, so the value without spin is the one to compare across methods."]}}, "bonds_and_charges_in_r²SCAN": {"lower Al | upper CoSi": {"spacing_of_the_two_first_layers_A": 2.01, "their_ranges_of_heights_A": [0.75, 0.25], "pairs_of_the_two_materials": {"Al-Si": {"shortest_A": 2.48, "within_2.78_A": {"per_nm2": 13.0, "mean_A": 2.59}}, "Al-Co": {"shortest_A": 2.32, "within_3.01_A": {"per_nm2": 18.0, "mean_A": 2.59}}}, "atoms_at_the_interface": {"lower Al": {"Al": {"atoms": 15, "mean_hirshfeld_moment_muB": 0.0}}, "upper CoSi": {"Co": {"atoms": 5, "mean_hirshfeld_moment_muB": 0.0}, "Si": {"atoms": 5, "mean_hirshfeld_moment_muB": 0.0}}}}, "the leads' deeper relaxed planes": {"lower Al": {"Al": {"atoms": 30, "mean_hirshfeld_moment_muB": 0.0}}, "upper CoSi": {"Co": {"atoms": 20, "mean_hirshfeld_moment_muB": 0.0}, "Si": {"atoms": 20, "mean_hirshfeld_moment_muB": 0.0}}}}, "notes": ["In r²SCAN, PBEsol and LAK: a crystal has few channels. ", "r²SCAN found moments of up to 1.2 μB in the stack and 1.2 μB in the upper half, counting the slab's far faces.", "RPBE found moments of up to 0.6 μB in the stack and 0.7 μB in the upper half, counting the slab's far faces."], "structure": {"about": "The relaxed slab. Its first 30 atoms and its next 40 are perfect crystal, which the lower and the upper lead continue.", "cell_A": [[9.9919, 0.0, 0.0], [0.1958, 9.9881, 0.0], [0.0, 0.0, 35.0]], "atoms_A": [["Al", 8.325, 6.202, 8.841], ["Al", 9.043, 8.866, 8.841], ["Al", 9.566, 1.541, 8.841], ["Al", 0.292, 4.205, 8.841], ["Al", 1.01, 6.868, 8.841], ["Al", 1.729, 9.532, 8.841], ["Al", 2.251, 2.207, 8.841], ["Al", 2.97, 4.871, 8.841], ["Al", 3.688, 7.534, 8.841], ["Al", 4.211, 0.21, 8.841], ["Al", 4.929, 2.873, 8.841], ["Al", 5.647, 5.537, 8.841], ["Al", 6.366, 8.2, 8.841], ["Al", 6.888, 0.875, 8.841], ["Al", 7.606, 3.539, 8.841], ["Al", 7.908, 7.753, 6.5], ["Al", 8.43, 0.428, 6.5], ["Al", 9.149, 3.092, 6.5], ["Al", 9.867, 5.755, 6.5], ["Al", 0.594, 8.419, 6.5], ["Al", 1.116, 1.094, 6.5], ["Al", 1.835, 3.758, 6.5], ["Al", 2.553, 6.421, 6.5], ["Al", 3.271, 9.085, 6.5], ["Al", 3.794, 1.76, 6.5], ["Al", 4.512, 4.424, 6.5], ["Al", 5.23, 7.087, 6.5], ["Al", 5.949, 9.751, 6.5], ["Al", 6.471, 2.426, 6.5], ["Al", 7.19, 5.09, 6.5], ["Co", 0.144, 0.909, 24.378], ["Co", 6.179, 2.907, 24.378], ["Co", 2.221, 4.905, 24.378], ["Co", 8.255, 6.902, 24.378], ["Co", 4.298, 8.9, 24.378], ["Si", 1.957, 9.084, 24.423], ["Si", 7.795, 1.094, 24.423], ["Si", 3.838, 3.091, 24.423], ["Si", 9.872, 5.089, 24.423], ["Si", 5.914, 7.086, 24.423], ["Si", 1.201, 2.827, 25.239], ["Si", 7.235, 4.825, 25.239], ["Si", 3.278, 6.823, 25.239], ["Si", 9.312, 8.82, 25.239], ["Si", 5.159, 0.83, 25.239], ["Co", 2.725, 1.06, 25.288], ["Co", 8.76, 3.058, 25.288], ["Co", 4.802, 5.055, 25.288], ["Co", 0.844, 7.053, 25.288], ["Co", 6.879, 9.05, 25.288], ["Co", 2.718, 8.634, 26.539], ["Co", 8.556, 0.643, 26.539], ["Co", 4.599, 2.641, 26.539], ["Co", 0.641, 4.638, 26.539], ["Co", 6.675, 6.636, 26.539], ["Si", 0.905, 0.459, 26.584], ["Si", 6.94, 2.457, 26.584], ["Si", 2.982, 4.454, 26.584], ["Si", 9.016, 6.452, 26.584], ["Si", 5.059, 8.449, 26.584], ["Si", 3.542, 0.723, 27.4], ["Si", 9.576, 2.72, 27.4], ["Si", 5.619, 4.718, 27.4], ["Si", 1.661, 6.716, 27.4], ["Si", 7.695, 8.713, 27.4], ["Co", 2.018, 2.49, 27.449], ["Co", 8.052, 4.488, 27.449], ["Co", 4.095, 6.485, 27.449], ["Co", 10.129, 8.483, 27.449], ["Co", 5.975, 0.493, 27.449], ["Al", 9.721, 1.568, 15.842], ["Al", 0.232, 4.235, 15.731], ["Al", 1.028, 6.962, 16.279], ["Al", 1.98, 9.674, 15.732], ["Al", 2.384, 2.411, 16.429], ["Al", 2.87, 5.027, 15.684], ["Al", 3.71, 7.619, 15.893], ["Al", 4.421, 0.386, 16.321], ["Al", 5.035, 3.05, 15.771], ["Al", 5.604, 5.643, 15.949], ["Al", 6.453, 8.244, 15.857], ["Al", 7.066, 0.901, 15.93], ["Al", 7.632, 3.672, 15.8], ["Al", 8.262, 6.292, 15.717], ["Al", 9.177, 8.893, 16.232], ["Al", 9.148, 3.109, 13.468], ["Al", 9.884, 5.806, 13.507], ["Al", 0.599, 8.455, 13.679], ["Al", 1.135, 1.127, 13.477], ["Al", 1.847, 3.755, 13.543], ["Al", 2.529, 6.491, 13.488], ["Al", 3.323, 9.106, 13.503], ["Al", 3.773, 1.77, 13.685], ["Al", 4.51, 4.47, 13.468], ["Al", 5.254, 7.133, 13.571], ["Al", 5.96, 9.815, 13.602], ["Al", 6.495, 2.446, 13.531], ["Al", 7.173, 5.136, 13.476], ["Al", 7.931, 7.823, 13.517], ["Al", 8.473, 0.461, 13.553], ["Al", 8.741, 4.675, 11.161], ["Al", 9.466, 7.343, 11.16], ["Al", 0.002, -0.003, 11.199], ["Al", 0.705, 2.672, 11.148], ["Al", 1.425, 5.322, 11.19], ["Al", 2.142, 8.01, 11.18], ["Al", 2.684, 0.676, 11.165], ["Al", 3.39, 3.322, 11.192], ["Al", 4.096, 6.005, 11.148], ["Al", 4.838, 8.659, 11.177], ["Al", 5.339, 1.344, 11.206], ["Al", 6.06, 3.994, 11.163], ["Al", 6.785, 6.672, 11.186], ["Al", 7.501, 9.337, 11.174], ["Al", 8.021, 1.994, 11.168], ["Co", 2.732, 8.668, 17.85], ["Co", 8.598, 0.699, 17.855], ["Co", 4.556, 2.539, 17.979], ["Co", 0.835, 4.761, 17.924], ["Co", 6.777, 6.68, 17.82], ["Si", 0.968, 0.508, 17.987], ["Si", 6.985, 2.5, 17.966], ["Si", 3.173, 4.425, 18.07], ["Si", 9.151, 6.454, 18.034], ["Si", 5.137, 8.44, 18.018], ["Si", 3.489, 0.68, 18.759], ["Si", 9.629, 2.75, 18.592], ["Si", 5.666, 4.696, 18.615], ["Si", 1.76, 6.746, 18.758], ["Si", 7.711, 8.719, 18.64], ["Co", 2.029, 2.477, 18.855], ["Co", 8.094, 4.476, 18.761], ["Co", 4.167, 6.476, 18.795], ["Co", 10.136, 8.49, 18.758], ["Co", 5.994, 0.478, 18.761], ["Co", 0.121, 0.916, 20.06], ["Co", 6.165, 2.89, 20.057], ["Co", 2.249, 4.898, 20.098], ["Co", 8.255, 6.904, 20.051], ["Co", 4.281, 8.874, 20.081], ["Si", 1.934, 9.075, 20.104], ["Si", 7.795, 1.095, 20.076], ["Si", 3.836, 3.065, 20.155], ["Si", 9.897, 5.069, 20.089], ["Si", 5.942, 7.059, 20.088], ["Si", 1.174, 2.827, 20.926], ["Si", 7.242, 4.822, 20.875], ["Si", 3.306, 6.819, 20.912], ["Si", 9.304, 8.83, 20.882], ["Si", 5.16, 0.823, 20.887], ["Co", 2.714, 1.041, 20.98], ["Co", 8.764, 3.055, 20.94], ["Co", 4.83, 5.04, 20.952], ["Co", 0.853, 7.059, 20.949], ["Co", 6.883, 9.045, 20.936], ["Co", 2.717, 8.628, 22.224], ["Co", 8.551, 0.648, 22.213], ["Co", 4.612, 2.63, 22.237], ["Co", 0.642, 4.647, 22.227], ["Co", 6.687, 6.635, 22.215], ["Si", 0.898, 0.453, 22.257], ["Si", 6.951, 2.454, 22.248], ["Si", 2.999, 4.452, 22.272], ["Si", 9.025, 6.449, 22.25], ["Si", 5.073, 8.442, 22.256], ["Si", 3.548, 0.718, 23.068], ["Si", 9.574, 2.721, 23.056], ["Si", 5.633, 4.72, 23.06], ["Si", 1.663, 6.717, 23.065], ["Si", 7.701, 8.711, 23.051], ["Co", 2.011, 2.483, 23.12], ["Co", 8.052, 4.484, 23.111], ["Co", 4.102, 6.481, 23.118], ["Co", 10.122, 8.484, 23.109], ["Co", 5.976, 0.486, 23.112]]}, "run_times": ["r²SCAN relaxation of a bulk crystal, in our DFT code, 2 runs (1 to 8 atoms): 4 to 12 s each on 8 vCPUs (AMD EPYC).", "r²SCAN relaxation of the bulk crystals on their common plane lattice, in our DFT code (8 atoms): 81 s on 16 vCPUs (Intel Xeon 6975P-C).", "search for the stack's forms with the learned potentials PET-MAD-XS and PET-MAD, 2 runs (174 atoms): 1,865 to 2,211 s each on 16 vCPUs (AMD EPYC).", "r²SCAN relaxation of the stack, in our DFT code, 7 runs (172 to 175 atoms): 16 to 47 s each on one H100.", "r²SCAN single point of a strained bulk crystal, in our DFT code (1 atoms): 69 s on 16 vCPUs (AMD EPYC).", "r²SCAN single point, in our DFT code, 3 runs (100 to 175 atoms): 5,388 to 9,405 s each on 32 vCPUs (AMD EPYC, Intel Xeon).", "r²SCAN relaxation of the stack, in our DFT code (175 atoms): 608 s on 32 vCPUs (Intel Xeon).", "r²SCAN single point, in our DFT code, 2 runs (174 to 175 atoms): 205 to 227 s each on one H100.", "r²SCAN relaxation of one of the parted halves, in our DFT code, 2 runs (75 to 100 atoms): 32 to 1,316 s each on 16 vCPUs (AMD EPYC 9R45, Intel Xeon).", "r²SCAN single point, in our DFT code, 2 runs (75 to 100 atoms): 148 to 10,131 s each on 16 vCPUs (AMD EPYC, Intel Xeon).", "PBEsol relaxation of a bulk crystal, in our DFT code (1 atoms): 5 s on 8 vCPUs (AMD EPYC).", "PBEsol relaxation of a bulk crystal, in our DFT code (8 atoms): 13 s on 16 vCPUs (AMD EPYC).", "PBEsol single point, in our DFT code (75 atoms): 331 s on 16 vCPUs (Intel Xeon).", "RPBE relaxation of a bulk crystal, in our DFT code (1 atoms): 5 s on 8 vCPUs (AMD EPYC).", "RPBE relaxation of a bulk crystal, in our DFT code (8 atoms): 17 s on 16 vCPUs (AMD EPYC).", "RPBE single point, in our DFT code (75 atoms): 194 s on 16 vCPUs (Intel Xeon).", "r²SCAN relaxation of one of the parted halves, in our DFT code (100 atoms): 22 s on one H100.", "PBEsol single point, in our DFT code, 2 runs (100 to 175 atoms): 28 to 33 s each on one H100.", "RPBE single point, in our DFT code, 2 runs (100 to 175 atoms): 33 to 58 s each on one H100.", "r²SCAN transmission in our DFT code, 2 runs (344 to 345 atoms): 245 to 504 s each on one H100.", "PBEsol transmission in our DFT code (345 atoms): 150 s on one H100.", "LAK transmission in our DFT code, 2 runs (345 atoms): 227 to 1,043 s each on one H100."]}